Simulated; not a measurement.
{"formula": "YAgO2", "space_group": "P6_3/mmc", "property": "Bader charges", "method": {"name": "r²SCAN, with Bader's analysis of the density", "program": "our DFT code", "known_error": "In our tests on over 100 crystals, our DFT code's and VASP's mean charges of an element differed by 0.01 e in the median, and by about 0.3 e at most, in perchlorates, where our DFT code's match a calculation with all the electrons."}, "notes": ["A Bader charge is not an oxidation state: in a salt it's usually smaller, and in an alloy it also counts how the atoms share the space.", "Our own script averages the atoms' charges, and gives any maximum of the density on a bond between two like atoms of a non-metal or metalloid to those atoms.", "The remaining notes are on the crystal's structure and ground state.", "r²SCAN puts Cu's and Ag's filled d levels too high, so such a compound's gap is typically 0.8 to 1.5 eV too narrow, and can close."], "structure": {"cell": {"a": 3.504, "c": 12.408}, "sites": [["Ag", "2c", "1/3", "2/3", 0.25], ["Y", "2a", 0, 0, 0], ["O", "4f", "1/3", "2/3", 0.0841]], "relaxed_in": "r²SCAN", "starting_structure": "a calculated one from the Materials Project"}, "values": {"mean_charges_e": {"Ag": 0.48, "Y": 2.23, "O": -1.35}, "mean_basin_volumes_Å3": {"Ag": 23.8, "Y": 12.6, "O": 14.8}}, "ground_state": {"method": "r²SCAN", "program": "our DFT code", "energy_above_hull_meV_per_atom": 0, "magnetic_order": "none"}, "run_times": {"this_property": ["Our DFT code, r²SCAN single point with Bader charges (8 atoms, 363 k-points): 8 s on 4 vCPUs (AMD EPYC)."]}}